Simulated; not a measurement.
{"title": "Ligand's swap with surface hydrogen, on Ge(100)-(2×1), with one H on each dimer atom: AlCl₃ monomer swaps Cl for the hydrogen of Ge–H", "sort": "ligand's swap with surface hydrogen", "process": "Steps of this sort occur in area-selective deposition. These molecules and this surface are one of many combinations that were calculated for comparison, and need not be a working process.", "equation": "Ge–H* + AlCl₃ → Ge–Cl* + AlHCl₂", "notation": "A star marks what is bound to the surface. AlCl₃ arrives as a monomer. Such compounds can form dimers or chains, and the energies leave out what it takes to part those.", "surface": "Ge(100)-(2×1), with one H on each dimer atom", "molecules": ["AlCl₃, aluminium trichloride"], "series": [{"series": "on several surfaces: AlCl₃ monomer swaps Cl for the hydrogen of X–H", "what_changes": "the surface", "here": "Ge(100)-(2×1), with one H on each dimer atom"}, {"series": "on Ge(100)-(2×1), with one H on each dimer atom: MCl₃ swaps Cl for the hydrogen of Ge–H", "what_changes": "the central atom M", "here": "Al (monomer)"}, {"series": "on Ge(100)-(2×1), with one H on each dimer atom: AlL₃ swaps L for the hydrogen of Ge–H", "what_changes": "the ligand L", "here": "Cl (monomer)"}], "method": {"slab": "The slab was cut from the bulk crystal, with 7 atomic layers and an H-capped back. The lowest 2 layers and their H are held. The cell has r²SCAN+rVV10's own lattice constants. For this record DFT relaxed all but the 32 held atoms of the slab's 80 (Ge₅₆H₂₄), in a periodic cell of 11.31 by 11.31 Å at 90° (1.28 nm²) that is 27.5 Å high.", "dft": "Plane-wave PAW DFT in our DFT code, with a cutoff of 510 eV (around which the plane waves fade out), a 2×2 mesh of k-points shifted from Γ by 0.5 and 0.5 of a step, Gaussian smearing of 0.01 eV and a dipole correction. Each gas is one molecule in a box, at the same cutoff. Structures were converged on r²SCAN+rVV10's own forces, to 0.03 eV/Å unless a doubt says otherwise, by our optimiser, in which a learned potential only chooses the next point. Each energy is then a single point with a search for lower electronic states, magnetic ones included. The values in HSE06-D3(BJ), rev-vdW-DF2, RPBE and ωB97M-V are such single points on r²SCAN+rVV10's structures, and not those methods' own minima or saddles. RPBE has no dispersion term, so can put a state that dispersion binds, as it does a large adsorbed molecule, far too high.", "search": "Paths were searched with the potential PET-MAD (PET-MAD-S 1.6, learned from r²SCAN without spin), with D3(BJ) added. From 2 choices of reacting atoms it relaxed 224 poses with the bonds half made, tried to climb from 32 of them to saddles, and drove the bonds from 20 other starts, and found 52 paths, repeats included. A second learned potential made 152 further searches for saddles and relaxed 200 poses of the adsorbed gas. 6 of the lowest paths were then tried in DFT. The record gives one that runs downhill from the gas if there is one, and otherwise the lowest, preferring those without side reactions. Each saddle has a negative curvature in DFT, and was followed down on both sides. A lower path, or another reaction altogether, may exist. Any barrier between the gas and the path's start wasn't searched for in DFT.", "clusters": "A value “on a cluster” is the slab's in ωB97M-V, plus the named method's less ωB97M-V's on H10AlCl3Ge4, which is cut from each structure around the reacting atoms, with H on its 8 cut bonds. A gas is its own cluster. Those runs are our DFT code's, all-electron and scalar-relativistic, with the functionals in x2c-TZVPPall with added diffuse functions, and with no counterpoise correction. CCSD(T) is on restricted Hartree–Fock orbitals, with a frozen core and frozen natural orbitals, in x2c-TZVPPall, and MP2 adds the step to x2c-QZVPPall with diffuse functions, without extrapolating. Whatever the cluster leaves out, such as most of a molecule's binding by dispersion, stays the hybrid's. As a test of the cut, the change from r²SCAN+rVV10 to ωB97M-V in the barrier differs by 0.07 eV between cluster and slab, or 8% of that value.", "zero_point_terms": "They are harmonic, from the vibrations of 10 atoms at and around the reacting bonds, with all the others held. Each is for r²SCAN+rVV10's own states, and needn't suit a method whose value is between others.", "warnings": "The optimiser's points go through the program's interface for dynamics, which can warn of a trajectory's energy whenever the search jumps to an unrelated structure. A real change of electronic state at a given structure shows against its single point, and is then listed as a doubt."}, "known_errors": ["This sort of step hasn't been checked against measurements. Where 17 of our saddles' energies from the gas were set against experiments, mostly for small molecules on silicon and metals, r²SCAN+rVV10 was off by 0.38 eV on average (70% of their mean size), and too low in 16. On the same structures the error was 0.30 eV (55%) in rev-vdW-DF2, 0.28 eV (51%) in RPBE.", "In 97 random steps of this kind, searched with one potential, a second search with twice the tries found a path more than 0.1 eV lower, or one with no barrier, in 16, where barriers averaged 0.9 eV. Three slower ones hadn't ended, and neither search can find a mechanism that wasn't among its routes.", "On our structures, mostly of non-metals, VASP's single points repeated 133 of r²SCAN+rVV10's barriers to 0.008 eV on average (1% of their mean size), and 159 reaction energies to 0.012 eV (1%). A finer k-mesh moved such values by under 0.01 eV on average (under 1%), and by 0.17 eV at most.", "Energies are electronic ones, extrapolated to no smearing, with no zero-point, thermal or entropy terms and no spin–orbit coupling. They hold for this slab and coverage, and the slab's size wasn't varied for this case."], "reacting_bonds": {"site_and_mechanism": "at a GeH bonded to three Ge", "bonds_to_form": ["Ge50–Cl82", "Al81–H74"], "bonds_to_break": ["Ge50–H74"], "bonds_free_to_break_or_stay": ["Al81–Cl82"]}, "outcome": "One saddle was found on the path. The path's largest rise is from the path's start to the products apart.", "values": [{"quantity": "barrier", "definition": "The energy of the saddle less that of the path's start.", "eV": {"r²SCAN+rVV10": 0.83, "CCSD(T) on a cluster": 1.03, "HSE06-D3(BJ)": 0.81, "rev-vdW-DF2": 0.69, "RPBE": 0.69, "ωB97M-V": 0.96}, "agreement": "The slab's 4 methods with dispersion span 0.27 eV, or 33% of r²SCAN+rVV10's value.", "zero_point_term_to_add_eV": {"r²SCAN+rVV10": -0.02}}, {"quantity": "saddle's energy from the gas", "definition": "The energy of the saddle less that of the reactants apart. It's negative where the saddle lies below the gas's level.", "eV": {"r²SCAN+rVV10": -0.03, "CCSD(T) on a cluster": 0.15, "HSE06-D3(BJ)": -0.24, "rev-vdW-DF2": -0.1, "RPBE": 0.73, "ωB97M-V": 0.05}, "agreement": "The slab's 4 methods with dispersion disagree on the sign, and span 0.29 eV. CCSD(T) on a cluster has the opposite sign to r²SCAN+rVV10.", "zero_point_term_to_add_eV": {"r²SCAN+rVV10": 0.0}}, {"quantity": "reverse barrier", "definition": "The energy of the saddle less that of the path's end.", "eV": {"r²SCAN+rVV10": 0.3, "CCSD(T) on a cluster": 0.48, "HSE06-D3(BJ)": 0.35, "rev-vdW-DF2": 0.25, "RPBE": 0.14, "ωB97M-V": 0.48}, "agreement": "The slab's 4 methods with dispersion span 0.23 eV, or 77% of r²SCAN+rVV10's value.", "zero_point_term_to_add_eV": {"r²SCAN+rVV10": -0.01}}, {"quantity": "largest rise", "definition": "Each method's own largest rise from one state to a later one, between the reactants and the products, among the states that it calculated. In r²SCAN+rVV10 it's from the path's start to the products apart.", "eV": {"r²SCAN+rVV10": 1.6, "CCSD(T) on a cluster": 1.66, "HSE06-D3(BJ)": 1.7, "rev-vdW-DF2": 1.38, "RPBE": 0.73, "ωB97M-V": 1.63}, "agreement": "The slab's 4 methods with dispersion span 0.32 eV, or 20% of r²SCAN+rVV10's value.", "zero_point_term_to_add_eV": {"r²SCAN+rVV10": -0.05}}, {"quantity": "adsorption energy", "definition": "The energy of the path's start less that of the reactants apart. It's negative where the gas binds, before it reacts. Only places near the reacting sites were searched.", "eV": {"r²SCAN+rVV10": -0.87, "CCSD(T) on a cluster": -0.88, "HSE06-D3(BJ)": -1.05, "rev-vdW-DF2": -0.79, "RPBE": 0.04, "ωB97M-V": -0.91}, "agreement": "The slab's 4 methods with dispersion agree on the sign, and span 0.26 eV, or 30% of r²SCAN+rVV10's value. RPBE, without dispersion, has the opposite sign to r²SCAN+rVV10.", "zero_point_term_to_add_eV": {"r²SCAN+rVV10": 0.02}}, {"quantity": "reaction energy", "definition": "The energy of the products apart less that of the reactants apart. It's negative where the step releases energy. The surface after was relaxed from this path's end, and may not be in its lowest form.", "eV": {"r²SCAN+rVV10": 0.74, "CCSD(T) on a cluster": 0.78, "HSE06-D3(BJ)": 0.65, "rev-vdW-DF2": 0.59, "RPBE": 0.69, "ωB97M-V": 0.72}, "agreement": "The slab's 4 methods with dispersion agree on the sign, and span 0.15 eV, or 20% of r²SCAN+rVV10's value. RPBE, without dispersion, has the same sign as r²SCAN+rVV10.", "zero_point_term_to_add_eV": {"r²SCAN+rVV10": -0.03}}, {"quantity": "reaction energy before anything leaves", "definition": "The energy of the path's end less that of the reactants apart.", "eV": {"r²SCAN+rVV10": -0.33, "CCSD(T) on a cluster": -0.33, "HSE06-D3(BJ)": -0.59, "rev-vdW-DF2": -0.34, "RPBE": 0.59, "ωB97M-V": -0.43}, "agreement": "The slab's 4 methods with dispersion agree on the sign, and span 0.26 eV, or 79% of r²SCAN+rVV10's value. RPBE, without dispersion, has the opposite sign to r²SCAN+rVV10.", "zero_point_term_to_add_eV": {"r²SCAN+rVV10": 0.01}}, {"quantity": "desorption energy of what leaves", "definition": "The energy of the products apart less that of the path's end. It includes the surface's relaxation afterwards, and no barrier to it was searched for.", "eV": {"r²SCAN+rVV10": 1.07, "CCSD(T) on a cluster": 1.11, "HSE06-D3(BJ)": 1.24, "rev-vdW-DF2": 0.93, "RPBE": 0.1, "ωB97M-V": 1.15}, "agreement": "The slab's 4 methods with dispersion agree on the sign, and span 0.31 eV, or 29% of r²SCAN+rVV10's value. RPBE, without dispersion, has the same sign as r²SCAN+rVV10.", "zero_point_term_to_add_eV": {"r²SCAN+rVV10": -0.04}}], "rate_constants": {"about": "log₁₀ of rates in s⁻¹ over one saddle at one site, by harmonic transition-state theory. Each takes its method's energies, and r²SCAN+rVV10's quantum vibrations of the atoms that the zero-point terms cover, with those under 50 cm⁻¹ raised to that. The spread is that of the methods with dispersion. It isn't the whole error, since tunnelling, other paths, anharmonic motion and the other atoms' entropy are left out. None is given where a barrier is too low for the theory, or from a molecule that the method binds by under 3kT. They haven't been checked against measurements, and aren't rates of growth or etching.", "tables": [{"of": "From the gas over the saddle. It's for a free site and an ideal gas at 1 Torr, and holds while adsorbed molecules mostly desorb again. None is given where they would mostly fill the site. The products lie above this saddle, so the whole step can be far slower.", "rates": [{"celsius": 100, "log10_per_second": {"r²SCAN+rVV10": 1.1, "CCSD(T) on a cluster": -1.4, "HSE06-D3(BJ)": null, "rev-vdW-DF2": 1.9, "RPBE": -9.3, "ωB97M-V": null}}, {"celsius": 200, "log10_per_second": {"r²SCAN+rVV10": 1.1, "CCSD(T) on a cluster": -0.8, "HSE06-D3(BJ)": 3.3, "rev-vdW-DF2": 1.8, "RPBE": -7.0, "ωB97M-V": 0.3}, "spread_in_decades": 4.1}, {"celsius": 300, "log10_per_second": {"r²SCAN+rVV10": 1.2, "CCSD(T) on a cluster": -0.4, "HSE06-D3(BJ)": 3.0, "rev-vdW-DF2": 1.7, "RPBE": -5.5, "ωB97M-V": 0.5}, "spread_in_decades": 3.4}, {"celsius": 400, "log10_per_second": {"r²SCAN+rVV10": 1.3, "CCSD(T) on a cluster": -0.1, "HSE06-D3(BJ)": 2.8, "rev-vdW-DF2": 1.7, "RPBE": -4.5, "ωB97M-V": 0.7}, "spread_in_decades": 2.9}]}, {"of": "From the path's start over the saddle. The molecule can desorb instead, so this doesn't rank gases by how readily they react. The products lie above this saddle, so the whole step can be far slower.", "rates": [{"celsius": 100, "log10_per_second": {"r²SCAN+rVV10": 1.5, "CCSD(T) on a cluster": -1.1, "HSE06-D3(BJ)": 1.8, "rev-vdW-DF2": 3.4, "RPBE": null, "ωB97M-V": -0.2}, "spread_in_decades": 4.5}, {"celsius": 200, "log10_per_second": {"r²SCAN+rVV10": 3.9, "CCSD(T) on a cluster": 1.8, "HSE06-D3(BJ)": 4.1, "rev-vdW-DF2": 5.4, "RPBE": null, "ωB97M-V": 2.5}, "spread_in_decades": 3.6}, {"celsius": 300, "log10_per_second": {"r²SCAN+rVV10": 5.4, "CCSD(T) on a cluster": 3.7, "HSE06-D3(BJ)": 5.6, "rev-vdW-DF2": 6.6, "RPBE": null, "ωB97M-V": 4.3}, "spread_in_decades": 2.9}, {"celsius": 400, "log10_per_second": {"r²SCAN+rVV10": 6.5, "CCSD(T) on a cluster": 5.0, "HSE06-D3(BJ)": 6.6, "rev-vdW-DF2": 7.5, "RPBE": null, "ωB97M-V": 5.5}, "spread_in_decades": 2.5}]}, {"of": "Backwards from the path's end over the saddle. The molecule can desorb instead, so this doesn't rank gases by how readily they react.", "rates": [{"celsius": 100, "log10_per_second": {"r²SCAN+rVV10": 8.6, "CCSD(T) on a cluster": 6.1, "HSE06-D3(BJ)": 7.9, "rev-vdW-DF2": 9.3, "RPBE": null, "ωB97M-V": 6.1}, "spread_in_decades": 3.2}, {"celsius": 200, "log10_per_second": {"r²SCAN+rVV10": 9.5, "CCSD(T) on a cluster": 7.5, "HSE06-D3(BJ)": 8.9, "rev-vdW-DF2": 10.0, "RPBE": null, "ωB97M-V": 7.5}, "spread_in_decades": 2.5}, {"celsius": 300, "log10_per_second": {"r²SCAN+rVV10": 10.0, "CCSD(T) on a cluster": 8.4, "HSE06-D3(BJ)": 9.6, "rev-vdW-DF2": 10.5, "RPBE": null, "ωB97M-V": 8.4}, "spread_in_decades": 2.1}, {"celsius": 400, "log10_per_second": {"r²SCAN+rVV10": 10.4, "CCSD(T) on a cluster": 9.0, "HSE06-D3(BJ)": 10.0, "rev-vdW-DF2": 10.8, "RPBE": null, "ωB97M-V": 9.0}, "spread_in_decades": 1.8}]}]}, "notes": ["A separate search over sites and conformers found no product of this equation alone that lies more than 0.05 eV below this path's."], "states": {"about": "All of these are r²SCAN+rVV10's, unless a key names another method. An atom's number is its place in the cell, and a bonded neighbour is any atom within about 1.3 times the sum of the covalent radii, which at a saddle can be a mere contact. Energies count from the surface before the step, with any arriving gas far away. An imaginary wavenumber is from DFT's curvature along a direction that the optimiser's model gave, so its size is a lower limit. Stiff vibrations are the harmonic ones above 1300 cm⁻¹, of the atoms around the reacting bonds alone. Bader's charges are left out where their basins were doubtful, and on a slab with covalent bonds between like atoms, where their signs can mislead. Löwdin's are on another scale, and are too positive by the electrons that their orbitals miss, as their mean shows. A slab's gap and edges are those of the whole thin slab at its k-points, surface states and underside included, so they aren't the material's own. Those points omit Γ, so they can overstate even the slab's gap, and serve only to compare states. Where a molecule has no bound empty level, its LUMO is a state of its box. The dipole is the whole cell's, and is positive where its positive end is on top.", "in_order": [{"state": "the surface before the step", "is": "a minimum", "lengths_Å": {"Ge50–H74": 1.54}, "stiff_vibrations_per_cm": [2048, 2056], "bonded_neighbours_Å": {"Ge50": "H74 1.54, Ge42 2.45, Ge47 2.45, Ge53 2.50", "H74": "Ge50 1.54"}, "loewdin_charges_e": {"Ge50": 0.1, "H74": -0.02, "mean of all atoms": 0.03}, "gap_eV": {"r²SCAN+rVV10": 1.39, "HSE06-D3(BJ)": 1.79}, "band_edges_from_the_vacuum_eV": {"r²SCAN+rVV10": {"highest_filled": -4.93, "lowest_empty": -3.54}, "HSE06-D3(BJ)": {"highest_filled": -5.11, "lowest_empty": -3.32}}, "dipole_e_Å": -0.01}, {"state": "the arriving gas", "is": "a molecule of AlCl₃", "lengths_Å": {"Al81–Cl82": 2.07}, "bonded_neighbours_Å": {"Al81": "Cl83 2.07, Cl84 2.07, Cl82 2.07", "Cl82": "Al81 2.07"}, "loewdin_charges_e": {"Al81": 1.07, "Cl82": -0.28, "mean of all atoms": 0.06}, "homo_lumo_gap_eV": {"r²SCAN+rVV10": 6.51, "HSE06-D3(BJ)": 7.14}}, {"state": "the path's start", "is": "a minimum", "energy_eV": -0.87, "lengths_Å": {"Ge50–Cl82": 4.51, "Al81–H74": 1.79, "Ge50–H74": 1.62, "Al81–Cl82": 2.09}, "stiff_vibrations_per_cm": [1845, 2068], "bonded_neighbours_Å": {"Ge50": "H74 1.62, Ge42 2.44, Ge47 2.44, Ge53 2.49", "H74": "Ge50 1.62, Al81 1.79", "Al81": "H74 1.79, Cl82 2.09, Cl83 2.11, Cl84 2.11", "Cl82": "Al81 2.09"}, "loewdin_charges_e": {"Ge50": 0.18, "H74": -0.13, "Al81": 0.95, "Cl82": -0.3, "mean of all atoms": 0.03}, "gap_eV": {"r²SCAN+rVV10": 1.39, "HSE06-D3(BJ)": 1.79}, "dipole_e_Å": -0.48}, {"state": "the saddle", "is": "a saddle", "energy_eV": -0.03, "lengths_Å": {"Ge50–Cl82": 2.7, "Al81–H74": 1.64, "Ge50–H74": 1.99, "Al81–Cl82": 2.19}, "angles_deg": {"H74–Ge50–Cl82": 72, "Al81–Cl82–Ge50": 78, "Ge50–H74–Al81": 117, "Cl82–Al81–H74": 93}, "imaginary_wavenumber_per_cm": 143, "stiff_vibrations_per_cm": [1698, 2074], "bonded_neighbours_Å": {"Ge50": "Ge42 2.44, Ge47 2.44, Ge53 2.56, Cl82 2.70", "H74": "Al81 1.64", "Al81": "H74 1.64, Cl83 2.11, Cl84 2.11, Cl82 2.19", "Cl82": "Al81 2.19, Ge50 2.70"}, "loewdin_charges_e": {"Ge50": 0.29, "H74": -0.21, "Al81": 0.87, "Cl82": -0.25, "mean of all atoms": 0.03}, "gap_eV": {"r²SCAN+rVV10": 1.25, "HSE06-D3(BJ)": 1.64}, "dipole_e_Å": -0.53}, {"state": "the path's end", "is": "a minimum", "energy_eV": -0.33, "lengths_Å": {"Ge50–Cl82": 2.33, "Al81–H74": 1.59, "Ge50–H74": 2.87, "Al81–Cl82": 2.32}, "stiff_vibrations_per_cm": [1872, 2069], "bonded_neighbours_Å": {"Ge50": "Cl82 2.33, Ge47 2.45, Ge42 2.45, Ge53 2.49", "H74": "Al81 1.59", "Al81": "H74 1.59, Cl83 2.12, Cl84 2.12, Cl82 2.32", "Cl82": "Al81 2.32, Ge50 2.33"}, "loewdin_charges_e": {"Ge50": 0.27, "H74": -0.26, "Al81": 0.78, "Cl82": -0.13, "mean of all atoms": 0.03}, "gap_eV": {"r²SCAN+rVV10": 1.41, "HSE06-D3(BJ)": 1.8}, "dipole_e_Å": -0.56}, {"state": "the surface after the step", "is": "a minimum", "lengths_Å": {"Ge50–Cl82": 2.19}, "stiff_vibrations_per_cm": [2065], "bonded_neighbours_Å": {"Ge50": "Cl82 2.19, Ge47 2.45, Ge42 2.45, Ge53 2.51", "Cl82": "Ge50 2.19"}, "loewdin_charges_e": {"Ge50": 0.31, "Cl82": -0.27, "mean of all atoms": 0.03}, "gap_eV": {"r²SCAN+rVV10": 1.4, "HSE06-D3(BJ)": 1.8}, "band_edges_from_the_vacuum_eV": {"r²SCAN+rVV10": {"highest_filled": -5.23, "lowest_empty": -3.83}, "HSE06-D3(BJ)": {"highest_filled": -5.42, "lowest_empty": -3.62}}, "dipole_e_Å": -0.23}, {"state": "the leaving gas", "is": "a molecule of AlHCl₂", "lengths_Å": {"Al81–H74": 1.56}, "stiff_vibrations_per_cm": [2020], "bonded_neighbours_Å": {"H74": "Al81 1.56", "Al81": "H74 1.56, Cl83 2.08, Cl84 2.08"}, "loewdin_charges_e": {"H74": -0.19, "Al81": 0.99, "mean of all atoms": 0.05}, "homo_lumo_gap_eV": {"r²SCAN+rVV10": 6.42, "HSE06-D3(BJ)": 7.09}}]}, "structures": {"about": "Positions in Å of the reacting groups and the atoms that hold them, with the vacuum along +z. The slab is periodic in its plane, so two bonded atoms may be printed a cell apart. The minima and saddles are r²SCAN+rVV10's.", "the path's start": "Ge42 7.11 6.96 14.00; Ge47 10.01 9.86 14.00; Ge50 9.07 7.90 15.11; Ge53 10.84 6.13 15.23; H74 8.80 8.18 16.68; Al81 7.78 9.17 17.75; Cl82 8.50 8.40 19.56; Cl83 8.36 11.13 17.22; Cl84 5.84 8.60 17.15", "the saddle": "Ge42 7.10 6.95 13.96; Ge47 10.03 9.87 13.96; Ge50 8.99 7.98 15.11; Ge53 10.80 6.17 15.26; H74 7.68 9.31 15.79; Al81 7.52 9.43 17.42; Cl82 9.04 7.89 17.80; Cl83 8.18 11.32 18.06; Cl84 5.60 8.74 17.98", "the path's end": "Ge42 7.11 6.96 14.00; Ge47 10.01 9.86 13.99; Ge50 9.11 7.86 15.08; Ge53 10.87 6.10 15.21; H74 7.13 9.88 15.56; Al81 7.16 9.82 17.14; Cl82 8.79 8.19 17.37; Cl83 8.03 11.49 18.10; Cl84 5.47 8.89 18.04"}, "run_times": ["search for the step's paths with the learned potential PET-MAD and D3(BJ) (84 atoms): 1,013 s on 16 vCPUs (AMD EPYC).", "first guesses at the step's saddles with the learned potential PET-MAD and D3(BJ) (84 atoms): 272 s on 16 vCPUs (AMD EPYC).", "searches for saddles and their ends with a learned potential, and not DFT, 3 runs (84 atoms): 10 to 18 s each on one shared H100.", "turning groups about their bonds, with no energies: 2 s on 4 vCPUs (Intel Xeon).", "relaxations with a learned potential, and not DFT, 2 runs (80 to 84 atoms): 16 to 17 s each on one shared H100.", "checks of the proposed structures with the learned potential PET-MAD and D3(BJ), 2 runs (84 atoms): 34 to 77 s each on 8 vCPUs (Intel Xeon).", "r²SCAN+rVV10 relaxation in our DFT code, with the learned potential PET-MAD choosing the steps, 7 runs (80 to 84 atoms): 43 to 169 s each on 16 vCPUs (AMD EPYC, Intel Xeon).", "r²SCAN+rVV10 single point in our DFT code, with a search for lower electronic states, 10 runs (80 to 84 atoms): 108 to 455 s each on 16 vCPUs (AMD EPYC, Intel Xeon).", "r²SCAN+rVV10 relaxation of a molecule in our DFT code, with the learned potential PET-MAD choosing the steps, 2 runs (4 atoms): 19 to 22 s each on 8 vCPUs (AMD EPYC).", "r²SCAN+rVV10 single point of a molecule in our DFT code, with a search for lower electronic states, 2 runs (4 atoms): 19 to 30 s each on 8 vCPUs (AMD EPYC).", "r²SCAN+rVV10 search for saddles and their ends in our DFT code, with the learned potential PET-MAD choosing the steps (84 atoms): 2,514 s on 16 vCPUs (Intel Xeon).", "search for the lowest product with the learned potential PET-MAD and D3(BJ) (84 atoms): 85 s on 16 vCPUs (AMD EPYC).", "rev-vdW-DF2 single point of a molecule in our DFT code, with a search for lower electronic states, 2 runs (4 atoms): 13 to 27 s each on 8 vCPUs (AMD EPYC, AMD EPYC 9755).", "RPBE single point of a molecule in our DFT code, with a search for lower electronic states, 2 runs (4 atoms): 10 to 11 s each on 8 vCPUs (AMD EPYC).", "HSE06-D3(BJ) single point of a molecule in our DFT code, with a search for lower electronic states, 2 runs (4 atoms): 14 to 22 s each on 8 vCPUs (AMD EPYC, AMD EPYC 9755).", "ωB97M-V single point of a molecule in our DFT code, with a search for lower electronic states, 2 runs (4 atoms): 30 to 72 s each on 8 vCPUs (AMD EPYC, AMD EPYC 9755).", "rev-vdW-DF2 single point in our DFT code, with a search for lower electronic states (80 atoms): 61 s on 16 vCPUs (AMD EPYC).", "RPBE single point in our DFT code, with a search for lower electronic states (80 atoms): 61 s on 16 vCPUs (AMD EPYC).", "HSE06-D3(BJ) single point in our DFT code, with a search for lower electronic states (80 atoms): 19 s on one H200.", "ωB97M-V single point in our DFT code, with a search for lower electronic states (80 atoms): 48 s on one H200.", "rev-vdW-DF2 single points on 4 structures in our DFT code, with a search for lower electronic states (84 atoms): 494 s on 16 vCPUs (Intel Xeon).", "RPBE single points on 4 structures in our DFT code, with a search for lower electronic states (84 atoms): 270 s on 16 vCPUs (AMD EPYC).", "HSE06-D3(BJ) single points on 4 structures in our DFT code, with a search for lower electronic states (84 atoms): 83 s on one H100.", "ωB97M-V single points on 4 structures in our DFT code, with a search for lower electronic states (84 atoms): 214 s on one H100.", "r²SCAN+rVV10 force constants by finite differences in our DFT code, 5 runs (80 to 84 atoms): 410 to 2,290 s each on 16 vCPUs (AMD EPYC, Intel Xeon).", "r²SCAN+rVV10 force constants by finite differences in our DFT code, 2 runs (4 atoms): 55 to 114 s each on 8 vCPUs (AMD EPYC, AMD EPYC 9755).", "single points of a molecule or a capped cluster in HSE06-D3(BJ), ωB97M-V, r²SCAN+rVV10, in a triple-zeta basis, in our DFT code, 7 runs (4 to 18 atoms): 3 to 37 s each on 8 vCPUs (AMD EPYC, AMD EPYC 9755).", "CCSD(T) of a molecule or a capped cluster in a triple-zeta basis, with MP2 in a quadruple-zeta one, in our DFT code, 2 runs (14 atoms): 64 to 112 s each on 16 vCPUs (AMD EPYC 9755, Intel Xeon).", "CCSD(T) of a molecule or a capped cluster in a triple-zeta basis, with MP2 in a quadruple-zeta one, in our DFT code, 2 runs (4 atoms): 8 to 9 s each on 8 vCPUs (AMD EPYC, AMD EPYC 9755).", "CCSD(T) of a molecule or a capped cluster in a triple-zeta basis, with MP2 in a quadruple-zeta one, in our DFT code, 3 runs (18 atoms): 54 to 100 s each on 32 vCPUs (AMD EPYC)."]}